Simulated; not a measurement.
{"defect": "a vacancy of O", "place": "4.2 Å into the amorphous SiO₂ from interface 1, Si(001) under SiO₂", "stack": "SiO₂ on Si(001) (model 3)", "series": ["the O vacancy in a stack of SiO₂ on Si(001) (model 3), by its depth at interface 1, Si(001) under SiO₂"], "model": "The clean cell has 208 atoms and is 10.9 × 10.9 Å in the plane. It repeats 18 Å of Si and 12 Å of amorphous SiO₂, with no vacuum. In the plane the Si has r²SCAN's lattice constant (a = 5.444 Å). The film is one small, fully bonded network of about 2.2 g/cm³, which stands in for the glass. The channel's atoms with one, two and three bonds to O number 2, 5 and 2 at interface 1, and 2, 5 and 0 at interface 2. The cell is one of 48 networks that were annealed by switching bonds under a model of springs, with six H atoms on chosen sorts of site. The learned potential PET-MAD relaxed the lowest, and r²SCAN chose among eight for a low energy, a clean gap, a small field in the channel and a usual density. The cell was aged until 47 anneals and pushes with PET-MAD proposed nothing that r²SCAN put 0.01 eV lower. r²SCAN then relaxed its atoms and its period. A real interface has many local structures, and this is only one. The disorder of so small a cell leaves a built-in field of about 0.5 V/nm in the film, in HSE06, which shifts its levels with depth.", "method": "Plane-wave PAW DFT in our DFT code, with waves that fade out about a cutoff of 510 eV and end at 561, the one k-point (¼, ¼, ¼) and 0.01 eV of Gaussian smearing. The meta-GGA r²SCAN and the screened hybrid HSE06 each relaxed all the atoms, at a fixed lattice. The learned potential PET-MAD, which knows no charge, relaxed 48 starts near this site and proposed 14 forms. Rough neutral single points, and then the relaxed states' orbitals, suggested which charges could be stable with the Fermi level between about -1.6 and 2.7 eV on HSE06's scale below. No charge past ±4 was tried, nor past ±2 in a cell that differs from the clean one only by an O atom or an added H. r²SCAN relaxed the likeliest forms, and some that were built by rule, with the charge +2, +1 or 0. In each charge that it held, it also relaxed any new form among the lowest two that another learned potential found from those forms and 32 or more distortions. That search had two rounds, whose starts and forms are counted together, repeats included. The second had more and other distortions, and handed up to twice as many forms to r²SCAN. HSE06 relaxed the lowest of them and further starts, with the charge +2, +1 or 0. Each charge's lowest state was then solved again, in every functional, with a free spin and a search for lower electronic states. A charge counts only if it stays at the defect. Its periodic images are removed by this study's own solution of Komsa and Pasquarello's model, with a Gaussian charge and a fitted dipole between layers of calculated permittivity, lined up at the far atoms. As a check, HSE06 relaxed each state again in a cell of twice the area, without that search. A layer's band edges are calculated apart, in the same functional on a k-mesh, and lined up by the potential at its inner atoms. They are the bulk material's, and lack a thin layer's confinement, though a monolayer's are those of the lone sheet. A crystal's have r²SCAN's shift from spin–orbit coupling, which nothing else has, and a glass's lie in the tails of its bands. No energy has vibrations or temperature.", "known_errors": "Against 10 measured levels of dangling bonds at Si and SiC under SiO₂, HSE06 was 0.58 eV off on average (28% of the gap). That failed our check, as it did no better between like cases than predicting no change. On Si its +1/0 levels were on average 0.31 eV too low (28%), and its 0/−1 levels 0.13 eV too high (12%). On SiC those of a C adatom over a second-layer C, which may not be the measured centre, were 2.01 eV too high (62%). Against 46 measured levels of main-group defects in bulk crystals, placed in the middle of such stacks' channels, HSE06 gave a value for 43, and was 0.13 eV off on average (7% of the gap). That missed our marks, but beat predicting no change between like cases. Against 24 measured levels of transition metals placed likewise, HSE06 was 0.18 eV off on average (13% of the gap). That passed our check. Against 9 measured levels in insulators, which are less surely assigned, HSE06 gave a value for 7, and was 0.54 eV off on average (8% of the insulator's calculated gap), mostly too low. That missed our marks, but beat predicting no change between like cases. Against 36 measured valence offsets at insulators, HSE06 was 0.73 eV off on average (36% of their size), mostly too low. That missed our marks, but beat predicting no change between like cases. HSE06's isotropic hyperfine couplings were a median of 22% from 9 measured ones. That missed our marks, but beat predicting no change between like cases. This stack's HSE06 barrier for holes from Si into amorphous SiO₂, as a mean over its interfaces, is 0.69 eV (15%) under the median of 4 laboratories' measurements. This stack's HSE06 barrier for electrons from the valence edge of Si into amorphous SiO₂, as a mean over its interfaces, is 0.55 eV (13%) under the median of 2 laboratories' measurements. A 4×4 k-mesh moved r²SCAN's formation energies of seven defects by up to 0.03 eV (about 1%) in a stack on Si that is 12 Å wide, and a Si vacancy's by 0.18 eV (about 5%) in one of 11 Å. The search for forms had one round unless the method says two, and it can miss a lower one, above all in a glass. After one round, a harder search put some charge over 0.1 eV lower in r²SCAN in 18 of 70 random defects, by 0.55 eV on average (19% of those formation energies) and up to 1.3. After two, a third round did so in 8 of 50 others, by 0.47 eV on average (23% of those formation energies) and up to 1.0. A state with fewer than two unpaired electrons had our DFT code's light search for lower electronic states, and its standard one lowered none of 180 such states. In 139 defects, VASP's r²SCAN levels on the same structures differed by 0.02 eV on average (0.8% of the first layer's HSE06 gap).", "notes": ["The defect may have further levels in its own layer's wider gap, since a charge whose orbital lies in the bands of Si can't be kept on it here.", "At a level outside the gap of Si, one of the two charges would in time give its carrier to those bands. It stays at the defect here, since this thin cell's gap is wider or its own atoms hold it."], "conventions": "Edges, levels and orbitals count from each functional's own valence edge of Si, where that layer comes nearest to the defect. A formation energy has the Fermi level there, and exchanges atoms with O₂ molecules. Atoms keep their numbers in the clean stack. The near atoms' places count from the defect's centre, with z across the layers. Each is at its periodic image nearest that, so a bond may cross the cell's edge. An IAO charge is an atom's charge in our DFT code's intrinsic atomic orbitals. A distortion includes any shift of whole layers against each other, which so small a cell can exaggerate.", "the_site_in_the_clean_stack_in_HSE06": {"atoms": [{"atom": "O198", "bonds_angstrom": ["Si 1.609", "Si 1.611"], "bond_angles_degrees": [146.9], "iao_charge": -0.93}], "distances_between_its_neighbours_angstrom": [3.09]}, "band_edges_eV": {"HSE06": {"Si": {"valence": 0.0, "conduction": 1.13}, "amorphous SiO₂": {"valence": -3.69, "conduction": 3.78}}, "HISS": {"Si": {"valence": 0.0, "conduction": 1.41}, "amorphous SiO₂": {"valence": -4.19, "conduction": 4.36}}, "TASK": {"Si": {"valence": 0.0, "conduction": 1.0}, "amorphous SiO₂": {"valence": -3.49, "conduction": 5.01}}, "r²SCAN": {"Si": {"valence": 0.0, "conduction": 0.76}, "amorphous SiO₂": {"valence": -3.1, "conduction": 3.26}}, "G₀W₀ from HSE06, in the bulk crystal, on HSE06's scale, with no like correction to the defect's levels": {"known_error": "G₀W₀'s edges aren't shown to be better than the hybrids'. It has no vertex terms or vibrations, its gap of Si is 1.41 eV, or 26% over the 1.12 measured at room temperature, and a start from r²SCAN made seven crystals' gaps 6 to 15% narrower.", "Si": {"valence": -0.55, "conduction": 0.86}}}, "lowest held charges as the Fermi level rises through the gap of Si": {"HSE06": ["0"], "HISS": ["0"], "TASK": ["0"], "r²SCAN": ["0"]}, "charge_transition_levels": [{"charges": "+2/+1", "eV": {"HSE06": -0.62, "HISS": -0.46, "TASK": -1.06, "r²SCAN": -0.95}, "against Si": {"under the valence edge": ["HSE06", "HISS", "TASK", "r²SCAN"]}, "in_HSE06": {"both_charges_can_be_the_lowest": false, "mass_weighted_distortion_angstrom_root_u": 2.9, "from the edges of Si, eV": {"over_valence": -0.62, "under_conduction": 1.75}, "from the edges of amorphous SiO₂, eV": {"over_valence": 3.07, "under_conduction": 4.41}, "at the fixed atoms of charge +2": {"vertical_level_eV": 0.97, "relaxation_energy_eV": 1.6}, "eV in a cell of twice the area": -0.6}}, {"charges": "+2/0", "eV": {"HSE06": -1.7, "HISS": -1.52, "TASK": -2.03, "r²SCAN": -1.97}, "against Si": {"under the valence edge": ["HSE06", "HISS", "TASK", "r²SCAN"]}, "in_HSE06": {"both_charges_can_be_the_lowest": true, "mass_weighted_distortion_angstrom_root_u": 10.9, "note": "The two charges differ in their bonds, so the distortion and any relaxation energy include that rebonding, which may have a barrier.", "from the edges of Si, eV": {"over_valence": -1.7, "under_conduction": 2.82}, "from the edges of amorphous SiO₂, eV": {"over_valence": 1.99, "under_conduction": 5.48}, "eV in a cell of twice the area": -1.69}}, {"charges": "+1/0", "eV": {"HSE06": -2.77, "HISS": -2.59, "TASK": -3.01, "r²SCAN": -2.99}, "against Si": {"under the valence edge": ["HSE06", "HISS", "TASK", "r²SCAN"]}, "in_HSE06": {"both_charges_can_be_the_lowest": false, "mass_weighted_distortion_angstrom_root_u": 10.8, "note": "The two charges differ in their bonds, so the distortion and any relaxation energy include that rebonding, which may have a barrier.", "from the edges of Si, eV": {"over_valence": -2.77, "under_conduction": 3.9}, "from the edges of amorphous SiO₂, eV": {"over_valence": 0.92, "under_conduction": 6.55}, "eV in a cell of twice the area": -2.78}}], "U = E(q+1) + E(q−1) − 2E(q), in eV, by q": {"+1": {"HSE06": -2.15, "HISS": -2.13, "TASK": -1.95, "r²SCAN": -2.04}}, "charge_states": [{"charge": "+2", "formation_energy_eV": {"HSE06": 8.76, "HISS": 8.84, "r²SCAN": 9.45}, "in_HSE06": {"net_spin_moment_mu_B": 0, "atoms": [{"atom": "Si117", "bonds_angstrom": {"O183": 1.543, "O200": 1.552, "O206": 1.573}, "bond_angles_degrees": [118.2, 119.2, 122.6], "iao_charge": 1.87, "iao_charge_in_the_clean_stack": 1.83}, {"atom": "Si137", "bonds_angstrom": {"O193": 1.561, "O153": 1.564, "O201": 1.57}, "bond_angles_degrees": [118.1, 120.1, 121.6], "iao_charge": 1.89, "iao_charge_in_the_clean_stack": 1.85}], "distances_across_the_defect_angstrom": {"Si117–Si137": 4.29}, "largest_move_of_a_host_atom_angstrom": {"within 5 Å": 0.74, "beyond": 0.25}, "localised_orbitals": [{"eV": 0.55, "spin": "both", "filling": 0.0, "share_on_the_near_atoms": 0.84, "largest_shares": {"Si137": 0.26, "Si117": 0.15, "O201": 0.1, "O153": 0.07}}, {"eV": 1.22, "spin": "both", "filling": 0.0, "share_on_the_near_atoms": 0.65, "largest_shares": {"Si117": 0.2, "Si137": 0.15, "O206": 0.05, "O200": 0.05}}], "included_correction_for_periodic_images_eV": 0.55, "near_atoms_angstrom": {"Si137": [1.93, -0.81, 0.27], "O201": [1.84, -0.33, -1.22], "Si117": [-1.49, 1.28, -1.27], "O168": [-1.83, -1.31, 1.13], "O206": [-0.7, 2.42, -0.53], "O183": [-2.57, 0.44, -0.57], "O153": [2.28, 0.21, 1.4], "O193": [1.54, -2.26, 0.68], "O200": [-1.12, 0.98, -2.75], "Si126": [-3.16, -0.72, 0.45], "Si119": [-1.51, -1.56, 2.72], "O180": [-0.12, -2.37, 2.68], "O164": [-1.35, -0.13, 3.4], "Si125": [2.31, -0.62, -2.9], "Si132": [0.71, -3.32, 1.7], "Si135": [0.18, 3.65, -1.3], "Si105": [-0.19, 1.95, -3.83]}}, "change of HSE06's formation energy in a cell of twice the area, eV": -0.01}, {"charge": "+1", "formation_energy_eV": {"HSE06": 8.13, "HISS": 8.38, "r²SCAN": 8.5}, "in_HSE06": {"net_spin_moment_mu_B": 1, "atoms": [{"atom": "Si117", "bonds_angstrom": {"O183": 1.542, "O200": 1.556, "O206": 1.57}, "bond_angles_degrees": [118.4, 118.6, 122.6], "iao_charge": 1.89, "iao_charge_in_the_clean_stack": 1.83}, {"atom": "Si137", "bonds_angstrom": {"O193": 1.627, "O153": 1.647, "O201": 1.674}, "bond_angles_degrees": [107.8, 110.7, 111.4], "iao_charge": 1.38, "iao_charge_in_the_clean_stack": 1.85}], "distances_across_the_defect_angstrom": {"Si117–Si137": 4.51}, "largest_move_of_a_host_atom_angstrom": {"within 5 Å": 0.89, "beyond": 0.21}, "hirshfeld_spins": {"Si137": 0.67}, "hyperfine_couplings_MHz": [{"atom": "Si137", "isotope": "Si-29", "isotropic": -1118.0, "principal_values": [-1229.8, -1062.3, -1062.0]}, {"atom": "O193", "isotope": "O-17", "isotropic": -84.0, "principal_values": [-102.2, -75.5, -74.4]}, {"atom": "O201", "isotope": "O-17", "isotropic": -61.2, "principal_values": [-86.9, -49.0, -47.8]}, {"atom": "O153", "isotope": "O-17", "isotropic": -50.6, "principal_values": [-77.2, -37.9, -36.8]}], "localised_orbitals": [{"eV": -1.42, "spin": "up", "filling": 1.0, "share_on_the_near_atoms": 0.55, "largest_shares": {"Si137": 0.36, "O201": 0.06, "O153": 0.06}}, {"eV": 1.48, "spin": "down", "filling": 0.0, "share_on_the_near_atoms": 0.61, "largest_shares": {"Si117": 0.17, "Si137": 0.16, "O201": 0.05, "O200": 0.05}}, {"eV": 1.64, "spin": "up", "filling": 0.0, "share_on_the_near_atoms": 0.55, "largest_shares": {"Si117": 0.27, "O200": 0.07, "O183": 0.07, "O206": 0.07}}, {"eV": 2.01, "spin": "down", "filling": 0.0, "share_on_the_near_atoms": 0.45, "largest_shares": {"Si137": 0.2, "Si117": 0.08, "O201": 0.04, "O153": 0.03}}], "included_correction_for_periodic_images_eV": 0.13, "near_atoms_angstrom": {"O201": [1.79, -0.31, -1.25], "Si117": [-1.37, 1.23, -1.21], "Si137": [2.34, -0.91, 0.21], "O206": [-0.62, 2.41, -0.5], "O168": [-1.85, -1.36, 1.16], "O183": [-2.5, 0.43, -0.53], "O153": [2.22, 0.21, 1.41], "O193": [1.47, -2.22, 0.66], "O200": [-1.07, 0.97, -2.72], "Si126": [-3.15, -0.73, 0.46], "Si119": [-1.5, -1.59, 2.73], "O180": [-0.13, -2.42, 2.72], "O164": [-1.36, -0.15, 3.41], "Si125": [2.29, -0.62, -2.81], "Si132": [0.73, -3.26, 1.65], "Si135": [0.2, 3.66, -1.28], "Si105": [-0.17, 1.94, -3.8]}}, "change of HSE06's formation energy in a cell of twice the area, eV": 0.01, "higher_forms_without_the_electronic_search": {"r²SCAN": [{"eV_higher": 0.13, "net_spin_moment_mu_B": 1}]}}, {"charge": "0", "formation_energy_eV": {"HSE06": 5.37, "HISS": 5.8, "r²SCAN": 5.52}, "in_HSE06": {"net_spin_moment_mu_B": 0, "atoms": [{"atom": "Si117", "bonds_angstrom": {"O183": 1.628, "O206": 1.638, "O200": 1.643, "Si137": 2.423}, "bond_angles_degrees": [103.8, 104.8, 106.5, 107.8, 109.2, 123.8], "iao_charge": 1.38, "iao_charge_in_the_clean_stack": 1.83}, {"atom": "Si137", "bonds_angstrom": {"O193": 1.637, "O201": 1.64, "O153": 1.643, "Si117": 2.423}, "bond_angles_degrees": [93.3, 104.4, 109.9, 112.3, 112.6, 124.1], "iao_charge": 1.4, "iao_charge_in_the_clean_stack": 1.85}], "distances_across_the_defect_angstrom": {"Si117–Si137": 2.42}, "new_bonds_angstrom": {"Si117–Si137": 2.42}, "largest_move_of_a_host_atom_angstrom": {"within 5 Å": 0.35, "beyond": 0.31}, "included_correction_for_periodic_images_eV": 0.0, "near_atoms_angstrom": {"Si117": [-0.65, 0.85, -0.74], "Si137": [1.23, -0.42, 0.13], "O183": [-2.2, 0.52, -0.39], "O193": [1.14, -1.99, 0.59], "O153": [1.97, 0.33, 1.38], "O206": [-0.32, 2.4, -0.34], "O201": [2.08, -0.3, -1.27], "O200": [-0.59, 0.77, -2.38], "O168": [-1.92, -1.46, 1.19], "Si126": [-3.04, -0.62, 0.37], "Si119": [-1.56, -1.6, 2.75], "Si132": [0.62, -3.17, 1.58], "O164": [-1.37, -0.14, 3.38], "O180": [-0.21, -2.47, 2.78], "Si125": [2.44, -0.66, -2.82], "Si135": [0.22, 3.66, -1.21], "Si105": [-0.09, 1.81, -3.55]}}, "change of HSE06's formation energy in a cell of twice the area, eV": 0.0}], "to_add_to_HSE06's_formation_energies_eV": {"with O from amorphous SiO₂ that is in equilibrium with the element Si": -4.29}, "agreement_of_the_functionals": {"formation_energies_of_one_sign": "3 of 3"}, "run_times": ["r²SCAN relaxation in our DFT code, 14 runs (207 to 208 atoms): 37 to 437 s each on 16 vCPUs (AMD EPYC, Intel Xeon).", "search of the defect's forms with the learned potential PET-MAD, 2 runs (207 atoms): 298 to 371 s each on 16 vCPUs (AMD EPYC).", "r²SCAN single point with a search for lower states in our DFT code, 5 runs (207 to 208 atoms): 67 to 1,047 s each on 16 vCPUs (AMD EPYC, Intel Xeon).", "r²SCAN rough single points on the proposed forms in our DFT code, 2 runs (207 atoms): 113 to 180 s each on 16 vCPUs (Intel Xeon).", "relaxations with a learned potential, and not DFT, 6 runs (207 atoms): 3 to 13 s each on one shared H100.", "HSE06 relaxation in our DFT code, 2 runs (208 to 416 atoms): 17 to 32 s each on one H200.", "HSE06 single point with a search for lower states in our DFT code (208 atoms): 27 s on one H200.", "HSE06 relaxation in our DFT code, 3 runs (207 atoms): 189 to 459 s each on 16 vCPUs (AMD EPYC).", "HSE06 single point with a search for lower states in our DFT code, 4 runs (207 atoms): 631 to 1,979 s each on 16 vCPUs (AMD EPYC, Intel Xeon).", "HISS single point with a search for lower states in our DFT code, 3 runs (207 atoms): 637 to 1,508 s each on 16 vCPUs (AMD EPYC, Intel Xeon).", "HISS single point with a search for lower states in our DFT code (208 atoms): 50 s on one H200.", "TASK single point with a search for lower states in our DFT code, 4 runs (207 to 208 atoms): 72 to 179 s each on 16 vCPUs (AMD EPYC, Intel Xeon).", "HSE06 relaxation in our DFT code, 3 runs (415 atoms): 462 to 2,434 s each on 32 vCPUs (AMD EPYC, Intel Xeon)."]}